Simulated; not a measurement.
{"property": "capture of carriers at a defect's level", "host": "monoclinic HfO₂", "formula": "HfO2", "space_group": "P2_1/c", "defect": "Sn on a site of Hf next to a vacancy of O", "symbol": "Sn_Hf–v_O", "level": "(+2/+1)", "lies_on": "site 2 of O's 2 kinds (3 Hf at a mean 2.08 Å in the crystal)", "method": "Every value is calculated by DFT, and not measured, in our plane-wave PAW DFT code. Each is under its method's name: the screened hybrid HSE06; DD-r²SCAN, which is r²SCAN with a share of 1/ε∞ = 0.22 of unscreened exact exchange; the middle-range hybrid HISS; or plain r²SCAN, whose gap is too narrow. The cell has 144 sites, on r²SCAN's lattice, with one mean-value k-point and smooth cutoffs centred on 510 eV (HSE06 and HISS) and 540 eV (DD-r²SCAN and r²SCAN). Each charge's start came from a search of many sites, shapes and spins in r²SCAN and HSE06, on an earlier build. HSE06 relaxed those starts. To find two states that a downhill path joins, one charge's structure is then given the other charge and relaxed. Each method relaxed both states at those spins, and followed each along the line through the minima, with closed shells kept unpolarised. Lower electronic states were searched for at both minima's structures, and not at the other points. The points take a looser SCF tolerance than the default, which moved a test's energy by under 0.2 meV. Where the carrier leaves its orbital on the defect, the difference of the two curves is extended as a straight line. Levels have Kumagai and Oba's correction (Phys. Rev. B 89, 195205), and count from that method's own band edges. The ions beyond the cell are added, as a second vibration that a point charge displaces, to the relaxation energies, Huang–Rhys factors, light, barriers and cross-sections. Cross-sections follow Alkauskas, Yan and Van de Walle (Phys. Rev. B 90, 075202), on each method's anharmonic curves. All take HSE06's electron–phonon coupling with the bands within 26 meV of the edge, uncorrected for the cell's charge, and a point charge's Sommerfeld factor at HSE06's harmonic mean mass. That analysis is by our own code. There is no spin–orbit coupling, dispersion term, vibrational entropy or narrowing of the gap by vibrations.", "lab_check": {"result": "This kind missed most of the marks that were set before it was compared with measurements. Only its levels passed. The figures are HSE06's, mostly for Si, Ge and GaN, and no gate oxide or silicon nitride was checked.", "levels": "Passed in HSE06 and DD-r²SCAN, and missed in the other two. 55 of 57 were found, and missed by 0.13 eV on average (10% of the gap), and by up to 0.67. DD-r²SCAN's missed by 0.13, HISS's by 0.18 and r²SCAN's by 0.28. Differences within a host missed by 0.14 eV, which is 90% of their mean size, though those over 0.2 eV had the right sign in 93% of pairs. The only three in oxides (Ga₂O₃ and ZnO) were all about 0.4 eV too shallow (34 to 71% of their depth). HSE06's gaps of GaN and AlN are 8% too narrow, and the other hybrids' 5 to 16% too wide. Oxides' gaps may be further off.", "relaxation_energies": "Missed. 20 were too large by 0.17 eV on average (53% of the measured mean), as an offset and not a factor, and the other hybrids' were larger still. In GaN about 0.07 eV of that comes from how the measured ones are defined. Changes within a host were good to 28%, and those over 0.1 eV had the right sign in 96% of pairs. Ten phonon energies were 37% too low, largely as they leave out the ions beyond the cell.", "light": "Missed. All 16 energies were too low, by 0.45 eV on average (17%; DD-r²SCAN's missed by 12% and HISS's by 11%) and by up to 1.3 in ZnO, though changes over 0.2 eV within a host all had the right sign. Ten widths in GaN were within 11% on average, but their order was unreliable.", "cross_sections": "Missed badly. 30 of 44 got a value. The 16 that release under three times their relaxation energy were off by a median factor of 10, and by up to 10⁵. The other 14 were off by a median factor of about 6,000, and by up to 10¹⁰ or more, nearly all too low, as were all 7 at attractive centres.", "barriers": "Missed. The cross-sections' own had a value for only 11, which missed by 0.02 eV on average, or as much as their size. Of the 16 classical barriers on the curves, 8 were under 0.1 eV, and the rest were 0.12 to 2.3 eV. So a high barrier or a small cross-section here doesn't show that the real capture is slow."}, "known_error": "A random sample, of 69 levels of 25 defects, was repeated in HSE06 in a cell about twice as large, at one k-point. In gaps over 2 eV the levels moved by 0.3% of the gap on average, the relaxation energies by 1.5% of their mean and the barriers by 5% of theirs. In narrower gaps those were 1.3%, 7% and 27%, the last mostly in a few cases. Cross-sections typically moved under twofold, but at worst by over 10⁵ (in Ge). By the later, fuller set of those repeats, about one in nine distances between the minima, and one in seven Huang–Rhys factors, moved by 10% or more. Searching 26 crossings in all coordinates changed their barriers by about 20% of their mean, and lowered 5 by over 0.1 eV. In a small cell, VASP's HSE06 repeated 172 sums of the two relaxation energies to 0.3% of their mean in the wider gaps, and to 0.5% in the narrower. In one more it ended in another electronic state, and was 55% higher. A barrier that rests on an extended curve is rough. Searching 61 defects again, with three times the random moves, found a lower state at 7 of their 183 stable charges (4%).", "definitions": "Q is the mass-weighted distance along the straight line from the higher charge's minimum (x = 0) to the lower's (x = 1). A charge's relaxation energy is its energy at the other's structure above its own minimum. Its phonon energy is from the cell's curvature along Q about that minimum, and its Huang–Rhys factor counts the phonons in its relaxation. A barrier on the curves is the least classical energy at which the two states meet, with the carrier at its band's edge. Tunnelling or a crossing off the line can make a real activation energy far lower, and a repulsive centre's field adds to it. Marcus's is (released − λ)²/4λ, for the mean relaxation energy λ, where the two are within twofold. A capture is inverted if it releases more than the final charge's relaxation energy. Light's energies are vertical ones, between the level and that band's edge. They're given where they lie in the gap and both charges keep the carrier on the defect, and don't show that it glows. A width is at half height, for a Gaussian. It takes one vibration along the line for all those in the cell, and so is narrower than they would give wherever soft and stiff ones both take part. A cross-section is for direct capture by many phonons alone, into one final structure, and is the coefficient over √(3kT/m), with the density-of-states mass. It leaves out capture through excited or hydrogen-like states, other vibrations, Auger capture and light, so a real one can be far larger. The carrier is taken to be in its band, though many oxides trap holes by themselves. A host's atom between the sites, with an empty site beside it, has sometimes just swung aside by about 1 Å, with its bonds whole. A small v is a vacancy.", "notes_with_values_in_HSE06_unless_they_name_another_method": ["In this host HSE06 traps a hole with no defect, about 0.11 eV from its band's edge. So a defect binds one only by as much as its level is deeper than that.", "Some of these results are doubtful; see the notes after them."], "band_gap_eV": {"HSE06": 5.72, "DD-r²SCAN": 6.58, "HISS": 6.58, "r²SCAN": 4.59}, "level_above_valence_band_eV": {"HSE06": 3.19, "DD-r²SCAN": 3.61, "HISS": 3.86, "r²SCAN": 2.35}, "distance_between_the_minima_u½Å": {"HSE06": 3.78, "DD-r²SCAN": 3.79, "HISS": 3.78, "r²SCAN": 3.81}, "longest_move_of_an_atom_Å": {"HSE06": 0.26, "DD-r²SCAN": 0.26, "HISS": 0.26, "r²SCAN": 0.26}, "part_of_each_relaxation_energy_from_ions_beyond_the_cell_eV": 0.28, "states": [{"charge": 2, "net_spin_μB": 0, "structure_in_HSE06": "One Sn lies on a 7-fold site of Hf, with 6 O at 2.02 to 2.17 Å. A 3-fold site of O is empty, 2.27 Å from the Sn.", "relaxation_energy_eV": {"HSE06": 1.47, "DD-r²SCAN": 1.53, "HISS": 1.61, "r²SCAN": 1.37}, "phonon_energy_meV": {"HSE06": 27, "DD-r²SCAN": 28, "HISS": 28, "r²SCAN": 26}, "Huang_Rhys_factor": {"HSE06": 47.0, "DD-r²SCAN": 49.0, "HISS": 50.0, "r²SCAN": 45.0}}, {"charge": 1, "net_spin_μB": 1, "structure_in_HSE06": "One Sn lies on a 7-fold site of Hf, with 6 O at 2.06 to 2.33 Å. A 3-fold site of O is empty, 2.00 Å from the Sn.", "relaxation_energy_eV": {"HSE06": 1.45, "DD-r²SCAN": 1.52, "HISS": 1.58, "r²SCAN": 1.37}, "phonon_energy_meV": {"HSE06": 27, "DD-r²SCAN": 28, "HISS": 28, "r²SCAN": 26}, "Huang_Rhys_factor": {"HSE06": 47.0, "DD-r²SCAN": 48.0, "HISS": 49.0, "r²SCAN": 45.0}}], "electron_capture": {"reaction": "Sn_Hf–v_O(+2) + e⁻ → Sn_Hf–v_O(+1)", "centre": "attractive", "energy_released_eV": {"HSE06": 2.53, "DD-r²SCAN": 2.97, "HISS": 2.72, "r²SCAN": 2.24}, "barrier_rests_on_an_extended_curve_in": "HSE06, DD-r²SCAN and HISS", "Marcus's_barrier_eV": {"HSE06": 0.19, "DD-r²SCAN": 0.34, "HISS": 0.2, "r²SCAN": 0.14}, "emitted_light_eV": {"HSE06": 1.08, "DD-r²SCAN": 1.44, "HISS": 1.14, "r²SCAN": 0.87}, "its_width_at_0_K_eV": {"HSE06": 0.53, "DD-r²SCAN": 0.54, "HISS": 0.55, "r²SCAN": 0.51}, "absorbed_light_that_frees_the_carrier_eV": {"HSE06": 4.01, "DD-r²SCAN": 4.5, "HISS": 4.33, "r²SCAN": 3.61}, "doubts_on_the_cross_section": "With the coupling at Sn_Hf–v_O(+2) instead, HSE06 gives 2.4e-16 cm². An attractive centre often captures much faster through its hydrogen-like states.", "direct_multiphonon_cross_section_at_300_K_cm²": {"HSE06": 5e-18, "DD-r²SCAN": 6.6e-20, "HISS": 3.9e-18, "r²SCAN": 3.5e-17}, "its_range_among_the_hybrids_in_decades": 1.9, "in_HSE06": {"coupling_eV_per_u½Å": 0.0021, "coupling_taken_at": "Sn_Hf–v_O(+1)", "Sommerfeld_factor_at_300_K": 21.0, "coefficient_at_300_K_cm³_per_s": 4.6e-11, "cross_section_cm²": {"150 K": 2.1e-18, "450 K": 1.2e-17}, "its_activation_energy_near_300_K_eV": 0.05}}, "hole_capture": {"reaction": "Sn_Hf–v_O(+1) + h⁺ → Sn_Hf–v_O(+2)", "centre": "repulsive", "energy_released_eV": {"HSE06": 3.19, "DD-r²SCAN": 3.61, "HISS": 3.86, "r²SCAN": 2.35}, "Marcus's_barrier_eV": {"HSE06": 0.51, "DD-r²SCAN": 0.71, "HISS": 0.8, "r²SCAN": 0.17}, "emitted_light_eV": {"HSE06": 1.71, "DD-r²SCAN": 2.08, "HISS": 2.24, "r²SCAN": 0.98}, "its_width_at_0_K_eV": {"HSE06": 0.54, "DD-r²SCAN": 0.55, "HISS": 0.57, "r²SCAN": 0.51}, "absorbed_light_that_frees_the_carrier_eV": {"HSE06": 4.64, "DD-r²SCAN": 5.14, "HISS": 5.44, "r²SCAN": 3.71}, "direct_multiphonon_cross_section_at_300_K_cm²": {"HSE06": "under 1e-24", "DD-r²SCAN": "under 1e-24", "HISS": "under 1e-24", "r²SCAN": 3.3e-21}, "in_HSE06": {"coupling_eV_per_u½Å": 0.0031, "coupling_taken_at": "Sn_Hf–v_O(+2)", "Sommerfeld_factor_at_300_K": 0.0014}}, "agreement_between_methods": {"the_level_lies": {"in the gap's upper half": "HSE06, DD-r²SCAN, HISS and r²SCAN"}, "the_lower_barrier_on_the_curves_is": {"the electron's": "HSE06, DD-r²SCAN and HISS", "neither, within 0.05 eV or both too high": "r²SCAN"}, "the_electron's_capture_is": {"inverted": "HSE06, DD-r²SCAN, HISS and r²SCAN"}, "the_hole's_capture_is": {"inverted": "HSE06, DD-r²SCAN, HISS and r²SCAN"}, "range_of_λ_among_the_hybrids_as_percent_of_its_mean": 9}, "atoms_in_HSE06": {"orbital_that_takes_the_carrier": "By Löwdin's projections at x = 0.5 and one k-point, which can make like atoms differ, it has 41% on Sn1 (mostly s), 8% on O4 (mostly p), 7% on Hf1 (mostly d), 7% on O3 (mostly p), 6% on O1 (mostly p) and 6% on Hf2 (mostly d), and 2% on the half of the atoms that is furthest from the defect.", "bonds_and_near_distances_that_change_most_Å_from_+2_to_+1": ["Hf1–Sn1 4.329 → 4.037", "Hf2–Sn1 3.588 → 3.370", "O6–Sn1 2.155 → 2.327", "Hf3–O4 2.194 → 2.066", "O3–Sn1 2.050 → 2.167", "O4–Sn1 2.067 → 2.167", "O7–Sn1 2.169 → 2.261", "O2–Sn1 2.038 → 2.123", "Hf2–Hf1 3.776 → 3.722"], "shortest_distances_between_a_vacancy's_neighbours_Å": ["Hf–Sn 3.59 → 3.37 (3.31 in the perfect crystal)", "Hf–Hf 3.78 → 3.72 (3.41 in the perfect crystal)", "Hf–Sn 4.33 → 4.04 (3.91 in the perfect crystal)"], "columns": "atom | place at x = 0, in Å from the defect's middle | move to x = 1, in Å | moments at x = 0 and 1, in μB | Bader charges likewise", "nearest_atoms": ["Sn1 | -0.96 0.58 -0.14 | 0.23 -0.12 0.04 | 0.00 0.38 | 2.56 2.02", "O1 | 0.43 1.84 -0.90 | -0.02 0.17 0.04 | 0.00 0.08 | -1.34 -1.34", "O2 | -2.37 1.66 0.86 | 0.09 -0.07 -0.03 | 0.00 0.00 | -1.39 -1.39", "O3 | -1.40 -0.90 -1.49 | -0.07 -0.07 -0.06 | 0.00 0.08 | -1.36 -1.36", "O4 | 0.00 1.06 1.62 | 0.02 0.09 0.18 | 0.00 0.11 | -1.34 -1.34", "O5 | 2.91 -1.02 0.94 | 0.07 -0.02 0.03 | 0.00 0.02 | -1.42 -1.44", "O6 | -1.95 1.58 -1.77 | 0.04 -0.02 -0.02 | 0.00 0.00 | -1.39 -1.39", "O7 | -1.81 -1.01 1.05 | -0.06 -0.07 0.03 | 0.00 0.04 | -1.38 -1.39", "Hf1 | 2.26 -2.27 -0.67 | -0.04 0.03 0.01 | 0.00 0.06 | 2.74 2.73", "Hf2 | 1.74 0.16 2.18 | -0.01 -0.01 -0.01 | 0.00 0.06 | 2.75 2.72", "O8 | 1.32 -1.29 -2.26 | 0.01 -0.05 -0.07 | 0.00 0.02 | -1.37 -1.38", "O9 | 0.41 -3.06 -0.75 | -0.02 -0.02 -0.01 | 0.00 0.01 | -1.37 -1.37", "O10 | 0.54 -1.42 2.70 | 0.00 -0.02 -0.01 | 0.00 0.01 | -1.37 -1.37", "Hf3 | -1.20 2.67 2.49 | 0.01 -0.01 0.00 | 0.00 0.01 | 2.79 2.78"]}, "curves_in_HSE06": {"columns": "x | Q in u½Å | the cell's energy in eV above its own minimum, of Sn_Hf–v_O(+2) | of Sn_Hf–v_O(+1). Brackets mark a point that the curve leaves out, as one charge's electrons are changing their state there or before it, and a dash one that wasn't obtained.", "points": ["-1.42 | -5.36 | 2.603 | –", "-1.05 | -3.95 | 1.403 | –", "-0.69 | -2.60 | 0.603 | (2.881)", "-0.34 | -1.27 | 0.143 | 1.994", "0.00 | 0.00 | 0.000 | 1.171", "0.25 | 0.94 | 0.077 | 0.675", "0.50 | 1.89 | 0.306 | 0.305", "0.75 | 2.83 | 0.680 | 0.077", "1.00 | 3.78 | 1.190 | 0.000", "1.34 | 5.05 | 2.076 | 0.142", "1.69 | 6.40 | 3.219 | 0.596", "2.07 | 7.81 | 4.576 | 1.388", "2.48 | 9.35 | (6.099) | 2.572"]}, "host_crystal": {"primitive_cell_Å": ["5.1136 0.0000 -0.0068", "0.0000 5.1816 0.0000", "-0.8647 0.0000 5.2237"], "supercell_matrix": [[-1, 2, -1], [1, 2, 1], [2, -1, -1]], "nearest_image_Å": 12.4, "means_over_directions_in_r²SCAN": {"optical_permittivity": 4.55, "static_permittivity": 17.6, "mean_longitudinal_optical_phonon_meV": 83}, "masses_of_one_band_and_valley_in_HSE06": {"electron": {"density_of_states": 1.6, "harmonic_mean": 1.3}, "hole": {"density_of_states": 3.1, "harmonic_mean": 2.7}}}, "notes_on_the_results": {"notes_with_values_in_HSE06_unless_they_name_another_method": ["This Sn_Hf–v_O(+2) lies 0.13 eV above the lowest that was found at that charge, and so is metastable. The level between the two charges' lowest states is at 3.32 eV from the valence band's edge.", "Sn_Hf–v_O(+1) is never the lowest charge (a negative U), by at least 0.28 eV: +2 and 0 are equal at 3.04 eV from the valence band's edge."]}, "run_times": ["HSE06 relaxation and search for lower electronic states in our DFT code, 4 runs (143 atoms): 27 to 34 s each on one H200.", "HSE06 in our DFT code: both charges' relaxations, the points of both curves, and the searches for lower electronic states (143 atoms): 235 s on one H100.", "HSE06 relaxation of the perfect supercell, and band edges in the primitive cell, in our DFT code (144 atoms): 19 s on one H200.", "HSE06 electron–phonon couplings with the band edges in our DFT code (143 atoms): 156 s on one H200.", "DD-r²SCAN in our DFT code: both charges' relaxations, the points of both curves, and the searches for lower electronic states (143 atoms): 283 s on one H200.", "DD-r²SCAN relaxation of the perfect supercell, and band edges in the primitive cell, in our DFT code (144 atoms): 17 s on one H200.", "HISS in our DFT code: both charges' relaxations, the points of both curves, and the searches for lower electronic states (143 atoms): 248 s on one H200.", "HISS relaxation of the perfect supercell, and band edges in the primitive cell, in our DFT code (144 atoms): 49 s on one H200.", "r²SCAN in our DFT code: both charges' relaxations, the points of both curves, and the searches for lower electronic states (143 atoms): 1,195 s on 32 vCPUs (AMD EPYC).", "r²SCAN relaxation of the perfect supercell, and band edges in the primitive cell, in our DFT code (144 atoms): 20 s on 32 vCPUs (AMD EPYC)."]}